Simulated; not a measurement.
{"formula": "Bi3VO7", "space_group": "P-1", "property": "surface energy and band edges", "of": {"face": "(0 1 0)", "termination": "O, with 2 O at 0.95 Å, V at 1.36 Å, O at 1.72 Å, Bi at 1.97 Å and V at 2.62 Å beneath it as cut"}, "method": {"name": "r²SCAN on a slab", "program": "dft"}, "notes": ["The cut isn't flat, but goes round some atoms.", "The slab is bare and stoichiometric. A learned potential (PET-OMat) chose its cut and starting positions, from which r²SCAN relaxed it.", "The values leave out spin–orbit coupling.", "The remaining notes are on the crystal's structure and ground state.", "Another structure of this formula is level with the crystal within the error of learned potentials' estimate, and it wasn't calculated. The estimate rests on a structure that a learned potential relaxed, and DFT didn't.", "With spin–orbit coupling a gap in r²SCAN is usually too narrow, so it needn't be nearer the real one than the gap without."], "caution": "Some of these results are doubtful; see the notes after them.", "values": {"surface_energy_J_per_m2": null, "ionisation_energy_eV": null, "electron_affinity_eV": null}, "structure": {"cell": {"a": 5.735, "b": 8.55, "c": 14.206, "alpha": 81.47, "beta": 86.57, "gamma": 88.27}, "sites": [["Bi", "2i", 0.1842, 0.0118, 0.3929], ["Bi", "2i", 0.1896, 0.2445, 0.1292], ["Bi", "2i", 0.248, 0.6114, 0.3097], ["Bi", "2i", 0.257, 0.8641, 0.0445], ["Bi", "2i", 0.2928, 0.7343, 0.6562], ["Bi", "2i", 0.3324, 0.0754, 0.7865], ["V", "2i", 0.2414, 0.4605, 0.8669], ["V", "2i", 0.2605, 0.3115, 0.5488], ["O", "2i", 0.0199, 0.0531, 0.0838], ["O", "2i", -0.0064, 0.8292, 0.7334], ["O", "2i", 0.0136, 0.2346, 0.617], ["O", "2i", 0.0311, 0.4176, 0.7942], ["O", "2i", 0.1389, 0.6215, 0.9189], ["O", "2i", 0.1736, 0.9266, 0.5559], ["O", "2i", 0.2414, 0.5051, 0.5368], ["O", "2i", 0.302, 0.2478, 0.4371], ["O", "2i", 0.3038, 0.2974, 0.9461], ["O", "2i", 0.3223, 0.8178, 0.2139], ["O", "2i", 0.5134, 0.4859, 0.2046], ["O", "2i", 0.5098, 0.117, 0.2714], ["O", "2i", 0.5114, 0.7535, 0.3804], ["O", "2i", 0.4876, 0.9645, 0.915]], "relaxed_in": "r²SCAN", "starting_structure": "a calculated one from the Open Quantum Materials Database", "slab": {"atoms": 88, "thickness_A": 16.9, "surface_cell": {"a": 5.74, "b": 14.21, "gamma": 93.4}}}, "ground_state": {"method": "r²SCAN", "program": "dft", "energy_above_hull_meV_per_atom": 0, "magnetic_order": "none"}, "notes_on_the_results": {"notes": ["More than 3.5 Å below the face, neighbouring atoms move 0.5 Å against each other as the slab relaxes, so it may no longer be a piece of this crystal. So its figures are unreliable, and none is given as a value.", "The cut breaks 2.5 Bi–O (2.26 Å) bonds per nm², besides 4.9 Bi–O (2.78 to 2.81 Å) contacts, for the two new faces together.", "The remaining notes are on the crystal's structure and ground state.", "The ground state's band edges weren't searched for again with spin–orbit coupling, so its gap with that may be too wide.", "Without spin–orbit coupling, a wide gap in r²SCAN of an oxide of Bi is typically within about 10% of the measured edge of absorption."], "on_the_method": {"known_error": "None applies, since it gives no value."}}, "run_times": {"this_property": ["The learned potential PET-OMat, first guess at the structure, which DFT may not use (44 atoms): 15 s on 4 vCPUs (Intel Xeon).", "The learned potential PET-OMat, screening and relaxations of candidate slabs, 4 runs: from 4.1 min (at most 128 atoms, 1 face) to 30 min (at most 200 atoms, 11 faces) on 16 vCPUs (AMD EPYC), summing to 53 min.", "r²SCAN relaxation in a fixed cell, 2 runs (6 k-points, cell with vacuum): 6 s (44 atoms, 21 steps) and 7 s (88 atoms, 11 steps) on one H100 GPU.", "r²SCAN relaxation in a fixed cell, 3 runs (cell with vacuum): from 49 s (88 atoms, 3 k-points, 9 steps) to 98 s (132 atoms, 3 k-points, 10 steps) on 16 vCPUs (AMD EPYC), summing to 3.7 min.", "r²SCAN single point, 3 runs (44 atoms): from 51 s (24 k-points) to 74 s (12 k-points, cell with vacuum) on 4 vCPUs (Intel Xeon 6975P-C), summing to 3.2 min.", "r²SCAN single point, 6 runs: from 13 s (44 atoms, 6 k-points, cell with vacuum) to 1.9 min (132 atoms, 8 k-points, cell with vacuum) on 16 vCPUs, summing to 5.8 min.", "r²SCAN single point with band energies, 4 runs: from 8 s (44 atoms, 18 k-points, bands at 1 k-point) to 4.1 min (132 atoms, 8 k-points, bands at 22 k-points, cell with vacuum) on 16 vCPUs (AMD EPYC), summing to 5.8 min.", "HSE06 single point with band energies (44 atoms, 18 k-points, bands at 5 k-points): 59 s on 32 vCPUs (AMD EPYC).", "HSE06 single point (44 atoms, 6 k-points, cell with vacuum): 79 s on 16 vCPUs (AMD EPYC).", "Together these used 19 vCPU-hours and 13 s of an H100.", "These runs were for 3 cuts of its faces together."]}}